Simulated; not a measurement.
{"formula": "CsLuP2S6", "space_group": "P-1", "property": "relaxed structure and formation energy", "method": {"name": "r²SCAN+rVV10", "program": "dft"}, "notes": ["The hull is built from a list of measured and predicted phases of these elements, in the same method. Most of those were relaxed by a learned potential and then loosely by DFT, which in a few left the potential's cell as it was.", "A label such as P1 counts that element's sites, in the structure's order.", "Our list of phases has no other structure of this formula, so none was compared.", "The gap in r²SCAN+rVV10 is typically 20 to 30% too narrow, by our tests."], "structure": {"cell": {"a": 6.983, "b": 6.803, "c": 11.722, "alpha": 73.92, "beta": 81.66, "gamma": 87.59}, "sites": [["Cs", "2i", -0.0076, 0.1813, 0.2132], ["Lu", "2i", 0.4583, 0.691, 0.2669], ["P", "2i", 0.1608, 0.5038, 0.5051], ["P", "2i", 0.4741, 0.8457, 0.9895], ["S", "2i", 0.1772, 0.3735, 0.6815], ["S", "2i", 0.2196, 0.7546, 0.0957], ["S", "2i", 0.24, 0.8018, 0.4465], ["S", "2i", 0.2967, 0.3417, 0.3955], ["S", "2i", 0.3117, 0.33, 0.9365], ["S", "2i", 0.4875, 0.8926, 0.8096]], "relaxed_in": "r²SCAN+rVV10", "before_relaxation": {"source": "a guess, made by putting other elements into another crystal's structure, and relaxing or resizing it with learned potentials", "space_group": "P-1", "cell": {"a": 7.108, "b": 7.387, "c": 11.207, "alpha": 74.83, "beta": 82.65, "gamma": 89.37}, "sites": [["Cs", "2i", 0.0093, 0.1733, 0.2222], ["Lu", "2i", 0.4648, 0.6984, 0.2689], ["P", "2i", 0.1573, 0.5129, 0.5085], ["P", "2i", 0.4619, 0.8631, 0.9823], ["S", "2i", 0.1759, 0.3983, 0.6912], ["S", "2i", 0.2153, 0.7788, 0.0942], ["S", "2i", 0.2257, 0.7906, 0.4489], ["S", "2i", 0.3074, 0.3702, 0.3974], ["S", "2i", 0.3357, 0.3145, 0.9501], ["S", "2i", 0.4662, 0.9214, 0.7946]]}}, "values": {"formation_energy_eV_per_atom": -1.114, "energy_above_hull_meV_per_atom": 0, "cohesive_energy_eV_per_atom": 4.21, "band_gap_eV": 2.78, "gap_is_direct": false, "least_direct_gap_eV": 2.9, "density_g_per_cm3": 3.53, "volume_Å3_per_atom": 26.47, "magnetic_order": "none", "dimensions_of_bonding": 3, "is_polar": false, "nearest_neighbours_Å": {"P–S": 2.02, "Lu–S": 2.63, "Cs–S": 3.47}, "neighbours": {"Cs": "12 S at 3.47 to 4.11 Å", "Lu": "6 S at 2.63 to 2.75 Å and 1 P at 3.11 Å [1 more P at 3.21 Å]", "P1": "3 S at 2.03 Å and 1 P at 2.27 Å", "P2": "3 S (1 at 2.02 and 2 at 2.03 Å), 1 P at 2.23 Å and 1 Lu at 3.11 Å", "S1, S3 and S5": "1 P at 2.02 to 2.03 Å, 1 Lu at 2.68 to 2.71 Å and 2 Cs at 3.58 to 4.11 Å", "S2": "1 P at 2.03 Å, 1 Lu at 2.72 Å and 3 Cs (1 at 3.75, 1 at 4.02 and 1 at 4.07 Å)", "S4": "1 P at 2.03 Å, 1 Lu at 2.63 Å and 1 Cs at 3.62 Å", "S6": "1 P at 2.03 Å, 1 Lu at 2.75 Å and 2 Cs at 3.47 and 3.63 Å"}, "shortest_distances_of_other_pairs_Å": {"Cs–P": 4.14}, "lowest_mixture_of_other_formulas": [{"formula": "Cs2LuP2S7", "space_group": "C2", "share_of_atoms": 0.6, "formation_energy_eV_per_atom": -1.221, "structure_is_by_analogy": true}, {"formula": "LuPS4", "space_group": "P2_1/c", "share_of_atoms": 0.3, "formation_energy_eV_per_atom": -1.168, "structure_is_from": "the Materials Project"}, {"formula": "PS", "space_group": "P2_1/c", "share_of_atoms": 0.1, "formation_energy_eV_per_atom": -0.182, "structure_is_by_analogy": true}], "energy_above_that_mixture_meV_per_atom": -13}, "notes_on_the_results": {"notes": ["DFT reaches this structure both by itself and after a learned potential has taken the relaxation's first steps. No distortion of lower symmetry was looked for, except any that an order of spins or orbitals brings, so the crystal may be unstable against one.", "Through its 6 S, Lu shares edges with 2 P, and corners with 2 P. Through its 3 S, each P shares an edge with 1 Lu, and a corner with 1 Lu. That count leaves out Cs.", "The formation energy is relative to bcc Cs, hcp Lu (ferromagnetic in r²SCAN+rVV10, unlike the real metal; the moments lower that metal by about 25 meV per Lu atom), black P (measured enthalpies usually start from red P or else from white P, which lies higher) and orthorhombic S₈.", "The PS in the mixture lies 24 meV per atom below a measured form, which is in space group C2/c (COD 2106562).", "No moments survive from a start with parallel spins.", "The band gap is indirect, from the zone-boundary point k = (0, 0.5, 0.5) to a point near k = (0.33, 0.13, 0.11). The least direct gap lies at the zone-boundary point k = (0, 0.5, 0.5). Here k is in the reciprocal axes of the conventional cell."], "on_the_method": {"known_error": "On compounds with a large volume per atom in our tests, it missed measured formation enthalpies by 0.06 eV per atom and volumes by 1.7% on average. Its competing phases and elements may have used any of our builds. Put on one zero, their energies agreed within 0.13 meV per atom in nine of ten, but about one magnetic run in fifty ended in another state."}}, "run_times": {"relaxation_and_ground_state": ["The learned potential PET-MAD, first guess at the structure, which DFT may not use (20 atoms): 7 s on 4 vCPUs (AMD EPYC).", "r²SCAN+rVV10 single point, 3 runs (20 atoms): from 9 s (24 k-points, spin-polarised) to 12 s (90 k-points) on 16 vCPUs (Intel Xeon), summing to 30 s.", "r²SCAN+rVV10 relaxation, 3 runs (20 atoms): from 4 s (12 k-points, 2 steps) to 18 s (24 k-points, 7 steps) on 16 vCPUs (Intel Xeon), summing to 31 s.", "r²SCAN+rVV10 single point with band energies, 2 runs (20 atoms, 24 k-points): 12 s (bands at 61 k-points) and 67 s (bands at 108 k-points) on 16 vCPUs (Intel Xeon).", "Together these used 38 vCPU-minutes."]}}